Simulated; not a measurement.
{"formula": "SbF3", "space_group": "P4/nmm", "property": "band gap", "method": {"name": "HSE06, without phonons or spin–orbit coupling, but for the values that name the coupling", "program": "dft", "known_error": "In our tests on ten ionic halides to which it gave 4 to 6 eV, HSE06 was 1.1 to 2.6 eV narrower than the measured band gap."}, "notes": ["The change that spin–orbit coupling makes to the gap is from HSE06 made self-consistent with it."], "structure": {"origin_choice": 2, "cell": {"a": 5.998, "c": 4.981}, "sites": [["Sb", "2c", 0.25, 0.25, 0.0684], ["F", "2c", 0.25, 0.25, 0.6859], ["F", "4d", 0, 0, 0]], "relaxed_in": "r²SCAN+rVV10", "starting_structure": "a calculated one from the Open Quantum Materials Database"}, "values": {"band_gap_eV": 4.6, "gap_type": "direct", "valence_top_at": "Z", "conduction_bottom_at": "Z", "least_direct_gap_eV": 4.6, "band_gap_with_spin_orbit_eV": 4.22, "least_direct_gap_with_spin_orbit_eV": 4.22}, "measured": ["Measured on SbF3 (Ama2): optical gap 4.3 eV (UV-vis-NIR absorption edge)."], "ground_state": {"method": "r²SCAN+rVV10", "program": "dft", "energy_above_hull_meV_per_atom": 94, "band_gap_eV": 3.95, "band_gap_with_spin_orbit_eV": 3.58, "magnetic_order": "none"}, "notes_on_the_results": {"notes": ["The remaining notes are on the crystal's structure and ground state.", "The crystal lies 94 meV per atom above another structure of this formula, a measured one (COD 1527327) in space group Ama2."]}, "run_times": {"this_property": ["HSE06 single point with band energies (8 atoms, 36 k-points, bands at 3 k-points): 11 s on 16 vCPUs (AMD EPYC).", "HSE06 single point (8 atoms, 36 k-points): 6 s on 16 vCPUs (AMD EPYC).", "HSE06+SOC single point (8 atoms, 36 k-points): 25 s on 16 vCPUs (AMD EPYC).", "Together these used 11 vCPU-minutes."]}}